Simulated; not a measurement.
{"series": "Loss of Me from GaMeₙ as a radical, in the gas", "what_changes": "the number of ligands, n", "about": "These values are gathered from the members' own records, and the series may have further members that aren't given here. A pair of members is compared in the methods that have both. The methods disagree on it if two put it in opposite orders, each by more than any stated margin, and it's otherwise too close to tell if one is within that margin. Signs are counted likewise. A percentage is null where the mean size is within the margin. Agreement between methods doesn't show that they're right.", "quantities": [{"quantity": "the reaction's enthalpy at 298 K, in kJ/mol", "methods_and_checks": ["Single points, in Gaussian bases, on PBE0-D3(BJ) structures, with shared vibrational and spin–orbit terms. CCSD(T) is in a triple-zeta basis, with MP2's correction to quadruple zeta. A member may never have been made. The check that follows covers only the members that are marked as within it. On 36 measured main-group bond enthalpies (nearly all to H, halogens or alkyls, and none of them to Ga or In), ωB97M-V is off by a mean of 10 kJ/mol (3.1%), and passes the marks that were set beforehand."], "members": [{"member": "GaMe3", "ωB97M-V": 317.3, "PBE0-D3(BJ)": 307.4, "r²SCAN-D4": 292.7, "ωB97M(2)": 321.5, "CCSD(T)": 319.2}, {"member": "GaMe2", "ωB97M-V": 136.3, "PBE0-D3(BJ)": 144.2, "r²SCAN-D4": 141.4, "ωB97M(2)": 141.2, "CCSD(T)": 128.8}, {"member": "GaMe", "ωB97M-V": 262.1, "PBE0-D3(BJ)": 255.9, "r²SCAN-D4": 245.3, "ωB97M(2)": 264.8, "CCSD(T)": 259.7}], "agreement": {"margin": 4.0, "all methods": {"on_each_member's_sign": {"agree": 3, "disagree": 0}, "on_each_pair's_order": {"agree": 3, "disagree": 0}}, "PBE0-D3(BJ) against ωB97M-V": {"on_each_member's_sign": {"agree": 3, "disagree": 0}, "on_each_pair's_order": {"agree": 3, "disagree": 0}, "mean_difference": -2.73, "mean_absolute_difference_as_percent_of_the_mean_size": 3.4, "mean_absolute_difference_in_changes_between_members_as_percent_of_their_mean_size": 9.8}, "r²SCAN-D4 against ωB97M-V": {"on_each_member's_sign": {"agree": 3, "disagree": 0}, "on_each_pair's_order": {"agree": 3, "disagree": 0}, "mean_difference": -12.1, "mean_absolute_difference_as_percent_of_the_mean_size": 6.5, "mean_absolute_difference_in_changes_between_members_as_percent_of_their_mean_size": 16.4}, "ωB97M(2) against ωB97M-V": {"on_each_member's_sign": {"agree": 3, "disagree": 0}, "on_each_pair's_order": {"agree": 3, "disagree": 0}, "mean_difference": 3.93, "mean_absolute_difference_as_percent_of_the_mean_size": 1.6, "mean_absolute_difference_in_changes_between_members_as_percent_of_their_mean_size": 1.2}, "CCSD(T) against ωB97M-V": {"on_each_member's_sign": {"agree": 3, "disagree": 0}, "on_each_pair's_order": {"agree": 3, "disagree": 0}, "mean_difference": -2.67, "mean_absolute_difference_as_percent_of_the_mean_size": 1.6, "mean_absolute_difference_in_changes_between_members_as_percent_of_their_mean_size": 5.2}}}, {"quantity": "the length of the bond that breaks, in Å", "methods_and_checks": ["Relaxed in PBE0-D3(BJ), in the DFT code. On 33 measured gas-phase bond lengths, PBE0-D3(BJ) is off by a mean of 0.009 Å (0.5%), and passes the marks that were set beforehand."], "members": [{"member": "GaMe3", "PBE0-D3(BJ)": 1.965}, {"member": "GaMe2", "PBE0-D3(BJ)": 1.987}, {"member": "GaMe", "PBE0-D3(BJ)": 2.027}]}]}